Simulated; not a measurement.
{"formula": "Ta4Mo3Mn", "space_group": "P4/mmm", "property": "plasma frequency and Fermi velocity", "method": {"name": "r²SCAN", "program": "The DFT code and BoltzTraP2 26.3.1", "known_error": "In our tests on 28 metals, its plasma frequencies missed the measured ones by 13% in the median and were mostly too high, most of all in the magnets Fe and FeSn, at 1.7 and 2.6 times the measured."}, "notes": ["BoltzTraP2 interpolated the bands from 396 irreducible k-points. The sums over the Fermi surface are at 300 K, without spin–orbit coupling. The plasma frequency is Drude's, unscreened. All electrons are taken to have one mean free path λ, which isn't calculated. Correlations that make electrons heavier are left out."], "values": {"plasma_frequency_eV": 6.27, "rms_fermi_velocity_1e5_m_per_s": 6.56, "resistivity_times_mean_free_path_1e-16_ohm_m2": 9.06, "lowest_plasma_frequency_eV": 5.01, "highest_plasma_frequency_eV": 6.81, "resistivity_times_mean_free_path_along_best_axis_1e-16_ohm_m2": 7.78, "resistivity_times_mean_free_path_along_worst_axis_1e-16_ohm_m2": 13.5}, "structure": {"cell": {"a": 3.175, "c": 12.737}, "sites": [["Ta", "2g", 0, 0, 0.1281], ["Ta", "2g", 0, 0, 0.3822], ["Mo", "1c", 0.5, 0.5, 0], ["Mo", "2h", 0.5, 0.5, 0.2548], ["Mn", "1d", 0.5, 0.5, 0.5]], "relaxed_in": "r²SCAN", "starting_structure": "a calculated one from the Alexandria database"}, "ground_state": {"method": "r²SCAN", "program": "dft", "energy_above_hull_meV_per_atom": 34, "magnetic_order": "none"}, "notes_on_the_results": {"notes": ["The plasma frequency is 6.81 eV in the ab plane and 5.01 along c, with a root mean square of 6.27. On their own k-mesh, these sums have 0.56 states per eV and atom at the Fermi level.", "The resistivity times λ is 7.78 × 10⁻¹⁶ Ω m² in the ab plane and 13.5 along c, with a harmonic mean of 9.06."]}, "run_times": {"this_property": ["r²SCAN single point with band energies, 2 runs (8 atoms, 324 k-points): 14 s (bands at 77 k-points) and 18 s (bands at 180 k-points) on 4 vCPUs (AMD EPYC).", "r²SCAN single point with band energies, 3 runs (8 atoms, 324 k-points): from 12 s to 12 s (both of those: bands at 320 k-points) on 16 vCPUs (AMD EPYC), summing to 36 s.", "BoltzTraP2, band interpolation and Boltzmann transport, 3 runs (8 atoms, 9 bands): from 10 s (77 irreducible k-points) to 12 s (396 irreducible k-points) on 4 vCPUs (AMD EPYC), summing to 32 s.", "Together these used 14 vCPU-minutes."]}}